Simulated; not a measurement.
{"molecule": "AlMe3(OH2)", "what": "The cross section and rate for the ionisation of aquatrimethylaluminium by electrons, with its polarisability, in the gas", "formula": "C3H11AlO", "ligands": {"Me": "methyl", "OH2": "aqua"}, "about": "Each species is calculated as one molecule in vacuum, in its lowest form found. Molecules are chosen to fill series, and some have never been made.", "series": ["The ions of MMe3(OH2), in the gas", "The ions of Al(OH2)X3, in the gas", "The ions of AlMe3L (L neutral), in the gas", "The ions of AlMeₙ(OH2), in the gas"], "method": {"structure": "The lowest form found of the neutral, a singlet, from starts that the learned potential OrbMol-v2 proposed. It was relaxed in ωB97X-D3(BJ), in PySCF.", "cross_section": "The binary-encounter-Bethe (BEB) model of Kim and Rudd (Phys. Rev. A 50, 3954), a formula with no fitted constant, on the binding and kinetic energies of Hartree–Fock orbitals from PySCF 2.15.1. Those are in def2-TZVP. The level with the largest share (98%) of the orbital that ωB97X-D3(BJ)'s ion lacks is moved to ωB97M-V's vertical ionisation energy, as is any that lies above that, and the others keep Hartree–Fock's energies, which are often too deep. The rates depend strongly on those levels, so they're rougher than the peak. It's the total over all the ions that a collision gives, but leaves out excitation followed by autoionisation. Orbitals of like energies are listed together. Atoms beyond Ne have that basis uncontracted, and SBKJC core potentials, after Huo and Kim (Chem. Phys. Lett. 319, 576). Ionisation from those cores is left out.", "on_G₀W₀'s_levels": "The same sum, on ωB97X-D3(BJ)'s orbitals in that basis, with their binding energies from PySCF's G₀W₀ (density-fitted, by analytic continuation), and with no level moved. Each estimates a band of the photoelectron spectrum, without spin–orbit coupling, though beyond about 20 eV a real band often breaks up into satellites. Levels that DFT puts deeper than 40 eV only keep DFT's energies, and are marked so. A level's make-up is Löwdin's, in the free atoms' orbitals.", "dipole_and_polarisability": "ωB97M-V without its VV10 term, in PySCF, with all electrons in x2c-TZVPPall and diffuse functions. The polarisability is the electronic part alone, from the dipole in small static fields."}, "checks_against_measurements": ["On 13 measured peak cross sections of main-group molecules (etchants, CO2 and halides of Si, Ga, Ge and Sn), BEB on Hartree–Fock's levels is off by a mean of 1.54 Å² (20.6%), and it misses the limits that were set beforehand (20% in values, 50% in their differences, and 85% of those with the right sign). Its mean signed error is -9.8%, and its largest is 3.71 Å². Its differences between related molecules are 38% off, and 10 of the 11 that are clearly not zero have the right sign. On those 13, BEB on G₀W₀'s levels is off by 22.7%, and misses the limits too. On 7 more (alcohols, oxides of nitrogen and C2H2), which are too few to judge, the two are off by 12.5% and 20.6%, or 16.1% and 19.5% with a rough value for SiMe4.", "The rates, and the cross sections away from the peak, aren't checked.", "On 240 measured photoelectron bands up to 20 eV, of 50 small closed-shell molecules with no metal (matched in order), G₀W₀ is off by a mean of 0.24 eV (1.6%) and at most 1.0 eV, which passes the limit of 3% that was set beforehand. On 58 measured first bands of closed shells, many with heavy atoms, G₀W₀ is off by a mean of 0.15 eV (1.3%) and at most 0.5 eV, which passes the limit of 3% that was set beforehand. Radicals' aren't checked.", "On 16 measured polarisabilities (of hydrides, halides, three metallocenes and OsO4), ωB97M-V is off by a mean of 0.31 Å³ (3.6%), which passes the limit of 6% that was set beforehand, as do its trends. It had no case like this one, so this counts as unchecked."], "vertical_ionisation_energy_eV": {"ωB97M-V": 9.13, "PBE0-D3(BJ)": 8.85, "r²SCAN-D4": 8.66, "B2GP-PLYP-D3(BJ)": 9.1, "CCSD(T)": 9.27}, "Hartree–Fock_orbitals_[binding_eV,kinetic_eV,electrons]": [[10.0, 28.0, 2, "moved to the ionisation energy"], [10.2, 27.8, 2], [12.7, 25.7, 2], [13.7, 25.3, 6], [14.1, 23.9, 6], [17.0, 58.3, 2], [19.0, 54.3, 2], [21.9, 49.3, 2], [24.0, 32.2, 4], [24.5, 30.5, 2], [39.3, 71.5, 2], [303.8, 435.9, 6], [562.0, 794.4, 2]], "BEB_cross_section_Å²": {"10 eV": 0.154, "12 eV": 0.774, "15 eV": 2.27, "20 eV": 5.72, "30 eV": 10.5, "50 eV": 14.1, "70 eV": 14.8, "100 eV": 14.2, "200 eV": 11.1, "500 eV": 6.42, "1000 eV": 3.87}, "its_peak": {"eV": 70, "Å²": 14.8}, "BEB_rate_coefficient_for_Maxwellian_electrons_m³_per_s": {"kT = 2 eV": {"value": 4.2e-16, "with_the_methods'_highest_and_lowest_ionisation_energies": [4e-16, 5e-16]}, "kT = 3 eV": {"value": 3.3e-15, "with_the_methods'_highest_and_lowest_ionisation_energies": [3.2e-15, 3.6e-15]}, "kT = 5 eV": {"value": 2.1e-14, "with_the_methods'_highest_and_lowest_ionisation_energies": [2e-14, 2.2e-14]}, "kT = 10 eV": {"value": 1.1e-13, "with_the_methods'_highest_and_lowest_ionisation_energies": [1e-13, 1.1e-13]}}, "on_G₀W₀'s_levels": {"G₀W₀_levels_[binding_eV,kinetic_eV,electrons,make-up]": [[9.5, 28.7, 4, "76% C 2p"], [11.9, 28.7, 2, "62% C 2p"], [13.0, 26.0, 6, "58% C 2p, 39% H 1s"], [13.4, 24.4, 6, "59% C 2p, 36% H 1s"], [15.3, 56.2, 2, "85% O 2p"], [17.5, 54.2, 2, "77% O 2p"], [20.8, 50.1, 2, "68% O 2p, 28% H 1s"], [21.2, 33.2, 4, "50% C 2s, 39% H 1s"], [21.6, 31.0, 2, "51% C 2s, 39% H 1s"], [34.5, 71.9, 2, "70% O 2s, 23% H 1s"], [278.0, 435.5, 6, "99% C 1s", "DFT's"], [525.4, 793.8, 2, "100% O 1s", "DFT's"]], "BEB_cross_section_Å²": {"10 eV": 0.153, "12 eV": 0.812, "15 eV": 2.77, "20 eV": 6.53, "30 eV": 11.7, "50 eV": 15.5, "70 eV": 16.1, "100 eV": 15.4, "200 eV": 12.0, "500 eV": 6.89, "1000 eV": 4.15}, "its_peak": {"eV": 68, "Å²": 16.1}, "BEB_rate_coefficient_for_Maxwellian_electrons_m³_per_s": {"kT = 2 eV": 4.7e-16, "kT = 3 eV": 3.7e-15, "kT = 5 eV": 2.4e-14, "kT = 10 eV": 1.2e-13}, "agreement": "Its first level, at 9.43 eV, is 3% above ωB97M-V's vertical ionisation energy. Its peak is 9% above that on Hartree–Fock's levels, and its rate at kT = 3 eV is 15% above theirs."}, "in_ωB97M-V": {"dipole_moment_D": 3.91, "mean_polarisability_Å³": 11.2}, "atoms_in_ωB97X-D3(BJ)_Å": "Al 0.000 0.000 0.000; C 1.455 -0.990 -0.873; H 1.606 -1.978 -0.402; H 1.253 -1.179 -1.942; H 2.421 -0.460 -0.810; C -1.859 -0.546 -0.391; H -2.617 0.162 -0.009; H -2.085 -1.519 0.082; H -2.049 -0.687 -1.471; C 0.364 0.831 1.756; H 1.316 1.393 1.778; H -0.435 1.514 2.096; H 0.456 0.057 2.539; O -0.044 1.763 -1.081; H 0.088 2.511 -0.480; H -0.919 1.880 -1.477", "run_times": ["ωB97X-D3(BJ) relaxations of a neutral species, with its vibrations, and its single points in four functionals and with spin–orbit coupling, and its ions at that structure, its Hartree–Fock orbitals and its dipole in small fields, in PySCF (16 atoms): 777 s on 4 vCPUs (AMD EPYC).", "ωB97X-D3(BJ) single points of a neutral and its cation, with the neutral's Hartree–Fock orbitals and G0W0 levels, in PySCF (16 atoms): 44 s on 4 vCPUs (AMD EPYC)."]}